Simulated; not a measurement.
{"formula": "Th6IrCl15", "space_group": "Im-3m", "property": "relaxed structure and formation energy", "method": {"name": "r²SCAN+rVV10", "program": "our DFT code"}, "notes": ["A learned potential took the relaxation's first steps, and DFT finished it. No distortion of lower symmetry was looked for, except any that an order of spins or orbitals brings, so the crystal may be unstable against one.", "The values with spin–orbit coupling rest on a further run, with no atom moved. All the others leave it out. In our tests on ThN and ThTe, the coupling raised the formation energy by 0.01 eV per atom in our DFT code, but by 0.06 and 0.03 in VASP.", "The hull is built from a list of measured and predicted phases of these elements, in the same method. Most of those were relaxed by a learned potential and then loosely by DFT, which in a few left the potential's cell as it was.", "In our tests the cohesive energies of 22 transition metals missed by 0.4 eV per atom on average, and a compound carries its elements' errors in proportion.", "In our tests the cohesive energies of Th to Cm missed by up to 1 eV per atom.", "A label such as Cl1 counts that element's sites, in the structure's order.", "The formation energy is relative to fcc Th, fcc Ir and Cl₂ molecules.", "Our list of phases has no other structure of this formula, so none was compared.", "Thorium has no stable isotope, so this crystal is radioactive."], "caution": "Some of these results are doubtful; see the notes after them.", "values": {"formation_energy_eV_per_atom": -2.305, "energy_above_hull_meV_per_atom": 6, "cohesive_energy_eV_per_atom": 5.28, "band_gap_eV": 1.0, "gap_is_direct": true, "least_direct_gap_eV": 1.0, "density_g_per_cm3": 4.97, "volume_Å3_per_atom": 32.15, "magnetic_order": "none", "formation_energy_with_spin_orbit_eV_per_atom": -2.303, "band_gap_with_spin_orbit_eV": 1.02, "least_direct_gap_with_spin_orbit_eV": 1.02, "dimensions_of_bonding": 3, "is_polar": false, "nearest_neighbours_Å": {"Th–Cl": 2.8, "Th–Ir": 2.8}, "neighbours": {"Th": "1 Ir at 2.80 Å and 5 Cl (4 at 2.80 and 1 at 2.81 Å)", "Ir": "6 Th at 2.80 Å [octahedron]", "Cl1": "2 Th at 2.81 Å (180° apart)", "Cl2": "2 Th at 2.80 Å (90° apart)"}, "shortest_distances_of_other_pairs_Å": {"Th–Th": 3.96}, "lowest_mixture_of_other_formulas": [{"formula": "ThCl4", "space_group": "I4_1/a", "share_of_atoms": 0.739, "formation_energy_eV_per_atom": -2.589, "structure_is_from": "the Materials Project"}, {"formula": "Th2IrCl2", "space_group": "C2/m", "share_of_atoms": 0.227, "formation_energy_eV_per_atom": -1.754, "structure_is_from": "Alexandria"}, {"formula": "Th", "share_of_atoms": 0.034}], "energy_above_that_mixture_meV_per_atom": 6}, "structure": {"cell": {"a": 11.226}, "sites": [["Th", "12e", 0.2494, 0, 0], ["Ir", "2a", 0, 0, 0], ["Cl", "6b", 0, 0.5, 0.5], ["Cl", "24h", 0, 0.2496, 0.2496]], "relaxed_in": "r²SCAN+rVV10", "before_relaxation": {"source": "a guess, made by putting other elements into another crystal's structure, and relaxing or resizing it with learned potentials", "space_group": "Im-3m", "cell": {"a": 11.329}, "sites": [["Th", "12e", 0.2494, 0, 0], ["Ir", "2a", 0, 0, 0], ["Cl", "6b", 0, 0.5, 0.5], ["Cl", "24h", 0, 0.2479, 0.2479]]}}, "notes_on_the_results": {"notes": ["Through its 5 Cl, Th shares corners with 5 Th (Th–Cl–Th 90 to 180°). That count leaves out Ir.", "The relaxed crystal is itself among the listed phases, one built by analogy with a form of CoTh₆Br₁₅.", "No moments survive from a start with parallel spins.", "The band gap is direct, at H. The valence bands are as high at Γ, to within 0.01 eV.", "In our tests on compounds of Rh, Ir, Pd, Pt or Au with oxygen or a halogen, so narrow a gap in r²SCAN+rVV10 was typically 45 to 65% narrower than HSE06's, which may itself be too wide."], "on_the_method": {"known_error": "On compounds with a large volume per atom in our tests, it missed measured formation enthalpies by 0.06 eV per atom and volumes by 1.7% on average. Its competing phases and elements may have used any of our builds. Put on one zero, their energies agreed within 0.13 meV per atom in nine of ten, but about one magnetic run in fifty ended in another state."}}, "run_times": {"relaxation_and_ground_state": ["The learned potential PET-MAD, first guess at the structure, which DFT may not use (22 atoms): 8 s on 4 vCPUs (AMD EPYC).", "Our DFT code, r²SCAN+rVV10 single point, 3 runs (22 atoms): from 10 s (2×2×2 k-mesh) to 32 s (3×3×3 k-mesh, spin-polarised) on 4 vCPUs, summing to 58 s.", "Our DFT code, r²SCAN+rVV10 relaxation (22 atoms, 3×3×3 k-mesh, 6 steps): 22 s on 16 vCPUs (Intel Xeon).", "Our DFT code, r²SCAN+rVV10 single point with band energies, 3 runs (22 atoms, 3×3×3 k-mesh): from 9 s (bands at 12 k-points) to 14 s (bands at 22 k-points) on 16 vCPUs (Intel Xeon), summing to 34 s.", "Our DFT code, r²SCAN+rVV10+SOC single point with band energies (22 atoms, 2×2×2 k-mesh, bands at 7 k-points): 15 s on 16 vCPUs (Intel Xeon).", "Together these used 23 vCPU-minutes."]}}